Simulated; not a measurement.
{"formula": "Cs2(N3)Cl", "space_group": "P4/mbm", "property": "orbital make-up of the electronic states", "method": {"name": "r²SCAN+rVV10, with Löwdin's projections of the states", "program": "our DFT code", "known_error": "In our tests on 61 crystals, our DFT code and VASP agreed within 0.05 eV on a centre and 1 point on a share nine times in ten, but another choice of orbitals often changes a share by 10 to 60% of itself, and typically moves a centre by 0.1 eV, or by 0.3 for an early metal's d and 0.7 for a metal's p."}, "notes": ["Our DFT code projects the states on free atoms' orbitals, made orthogonal by Löwdin's method, and our own script averages over energy, so counts and shares are approximate.", "A shell's centre is the mean energy of the middle 80% of its filled states, over all its element's atoms, and its marks are the means around their 10% and 90% points. Its count includes its share of the bonds, so a formally empty shell has one too.", "What a shell has below the lowest energy that is counted, as in the 2s bands of N, O and F, is left out, so its count can be short.", "Energies are from the valence-band top, and states are counted down to −12 eV, or −17 for Cs 5p. A shell may have gaps between its marks, so its centre is a mean and needn't be a level. Weight in a distant band can pull a mark far out, and the centre too.", "The shares of the highest filled and the lowest empty state are means over any states that are degenerate with them. Those within 0.3 eV can differ, since a flatter band nearby can outweigh that state.", "The empty d shell of Cs isn't projected on, so the other atoms' shares take in part of that weight.", "These states are calculated without spin–orbit coupling, which would split Cs 5p.", "The remaining notes are on the crystal's structure and ground state.", "r²SCAN makes azides too stable beside N₂. So an azide can seem stable though the real one would release energy by giving off N₂.", "The gap in r²SCAN+rVV10 is typically 20 to 30% too narrow, by our tests."], "caution": "Some of these results are doubtful; see the notes after them.", "values": {"filled_shells": {"Cs 5p": {"electrons_per_atom": 6.0, "centre_eV": -7.3, "lower_mark_eV": -7.9, "upper_mark_eV": -6.3}, "N 2p": {"electrons_per_atom": 3.3, "centre_eV": -3.99, "lower_mark_eV": -7.4, "upper_mark_eV": -0.3}, "Cl 3p": {"electrons_per_atom": 5.8, "centre_eV": -1.69, "lower_mark_eV": -1.9, "upper_mark_eV": -1.5}}, "shares_within_0.3_eV_of_the_valence_band_top_percent": {"N 2p": 97, "the rest": 2}, "shares_within_0.3_eV_of_the_conduction_band_bottom_percent": {"N 2p": 42, "the rest": 58}, "shares_of_the_highest_filled_state_percent": {"N 2p": 99, "the rest": 1}, "shares_of_the_lowest_empty_state_percent": {"N 2p": 39, "the rest": 61}}, "structure": {"cell": {"a": 6.12, "c": 8.074}, "sites": [["Cs", "4e", 0, 0, 0.2379], ["N", "2c", 0, 0.5, 0.5], ["N", "4h", 0.136, 0.636, 0.5], ["Cl", "2d", 0, 0.5, 0]], "relaxed_in": "r²SCAN+rVV10", "starting_structure": "a calculated one, made by putting other elements into a structure from the Materials Project or the Crystallography Open Database and relaxing it with the learned potential PET-OMat"}, "ground_state": {"method": "r²SCAN+rVV10", "program": "our DFT code", "energy_above_hull_meV_per_atom": 1, "magnetic_order": "none"}, "notes_on_the_results": {"notes": ["The highest energy at which Cs 5p holds most of the states is −6.71 eV, with no empty range between that and the next filled states.", "The rest of the states lies in shells that aren't named, such as most elements' outer s, or in no orbital, as between the atoms. At the conduction-band bottom it is so large that the named shells are a poor description. Most metals' empty p shells aren't projected on, so their neighbours' counts and shares take in part of that weight."]}, "run_times": {"this_property": ["Our DFT code, r²SCAN+rVV10 single point with density of states (12 atoms, 48 k-points, 567-point k-mesh for the density of states): 16 s on 16 vCPUs (Intel Xeon)."]}}